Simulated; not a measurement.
{"film": "amorphous InGaZnO₄ of low density (5.53 g/cm³)", "defect": "an added water molecule", "series": "Water molecules in amorphous InGaZnO₄ of low density (5.53 g/cm³), from site to site", "method": "Plane-wave PAW DFT in our DFT code, at the one k-point (¼, ¼, ¼) and at the film's own fixed lattice. r²SCAN found the structures, with the middle of a smooth cutoff at 330 eV in the searches and then at 540 eV. HSE06, DD-PBE0 and HISS are single points at those structures, at 510 eV. DD-PBE0 has 1/ε∞ = 0.292 of exact exchange, by the film's calculated ε∞, and HISS is a double range-separated hybrid. An even number of electrons was relaxed without spin, and then tested for a lower magnetic state in r²SCAN, but not in the hybrids. \"HSE06, relaxed\" is no single point, but has each structure converged again in HSE06. At each charge DFT relaxed starting structures about the site. Where a first round of those gave a form of the wanted sort, with an even number of electrons, a learned potential proposed more. The lowest form of that sort was taken, which needn't be the lowest in the cell. Where hops were searched, it then settled, step by step, into any lower minimum that it reaches with its charge kept, either over less than 0.2 eV or, if that minimum is no hop away, by a way no higher than its lowest hop. The film wasn't annealed about it. Only the neutral molecule was searched, whole or split into two hydroxyls. For those, each H in turn was also tried on every O within 6 Å of the chosen one, so they needn't be neighbours. The first starts lay within about 3.5 Å of the chosen O, and were followed wherever they relaxed to. No dispersion correction was added, which would lower a molecule's energy in the film. Its turning and rattling are treated as harmonic vibrations, which is crude in a wide void. A formation energy counts from the free molecule at rest. The edges are from a 2×2×2 mesh through Γ. Electrons that spread over more than a quarter of the atoms are the band's, and give no value. Atoms' charges and spins, lengths and harmonic wavenumbers are r²SCAN's, the last with all but the defect's own atoms held. A free energy adds the ideal gases, those atoms' modes and an O₂'s spin states, less the chosen O's three modes for each O of the film that those atoms include or replace, and no other change in the film's vibrations or edges. To see whether the glass itself had relaxed, each of r²SCAN's forms was undone and relaxed, which can miss a gain. A form one hop away wasn't, and may include one. It's the end of a hop that was recorded, and others may end lower. In, Ga and Zn count as bonded to O, F or N within 2.65, 2.35 and 2.5 Å, and to Cl within 0.35 more. Two anions are bonded within 2.1 Å, or 2.3 with Cl. A metal's count of O leaves out an added O₂. Its bond to O is broken or made if it passes that length by 0.15 Å on both sides. Coordinates are in Å from the middle of the defect's anions, or from the O that has most of a lone hole, as are a form's distances to the chosen site and to other forms. The film's change leaves out any atom that is added or taken out, with its bonds.", "film's_making": "The film is modelled by 8 cubic, periodic and stoichiometric cells of 168 atoms, with no surface and no hydrogen of their own. A learned potential cooled each from a melt, at 10 K/ps from 1,900 to 700 K, in a swollen box that it then released, which left it less dense, with wider voids. r²SCAN relaxed the cells to zero pressure, though a cube keeps a shear stress of about 1 GPa, and aged them: it put a vacancy (neutral, and +2) or a proton at each O, or a hydride beside each metal atom, relaxed, undid that and relaxed again, and kept any form that was over 0.04 eV lower with no O–O or metal–metal bond. A wider search can still find lower ones. A sputtered or ALD film isn't made so, and its structure may differ.", "known_errors": "At 30 sites of ten such defects in three compositions, r²SCAN's search was repeated with up to twice the starts and other random shakes. Of their 55 forms, 51 kept their energy within 0.05 eV. The other four differed by 0.3 to 0.5 eV (20 to 35% of r²SCAN's mean gap), two each way, so a search can miss a lower form. In cells four times as large, relaxed again in r²SCAN at the lower cutoff and with no new search, 55 formation energies moved by 0.13 eV, and 39 levels by 0.12 (root mean squares; both about 9% of that gap). Those of charged added O, of two holes and of two trapped electrons moved by up to 0.5. At the same structures, 16 r²SCAN levels differed in VASP by 0.04 eV, and 47 formation energies by 0.08 (root mean squares; 3 and 6% of that gap).", "lab_check": "No energy or level of this defect in an amorphous film was compared with a measurement, so those and their trends with composition are unchecked. In crystals, the enthalpies of making Zn(OH)₂, GaOOH and In(OH)₃ from their metals' oxides and water vapour were compared with measured ones, at 298 K and with r²SCAN's harmonic modes. HSE06's were 20% off (0.14 eV for each H₂O; a root mean square), within our bar of 0.2 eV, DD-PBE0's 19%, HISS's 18% and r²SCAN's 6%. HSE06's changes between metals were off by 97% of the measured changes (0.2 eV), which misses our bar of 50%, mostly as it binds GaOOH's water too weakly. The other hybrids' were about as far off, and r²SCAN's by 25%.", "cell": {"atoms": "In24 Ga24 Zn24 O96", "side_Å": 13.09, "film's_density_g/cm³": 5.53}, "site": "cell 5, site 94, an O that was chosen beside its cell's widest void, though its defect then led to a lower form of the cell", "cell's_gap_eV": {"r²SCAN": 1.32, "HSE06": 2.45, "DD-PBE0": 3.54, "HISS": 3.31, "HSE06, relaxed": 2.51}, "charges": [{"charge": "0", "starting_structures": "168", "it_is": "two hydroxyls", "its_anions": [{"atom": "O", "its_metals_(and_how_many_O_each_has)": "Zn at 1.96 Å (6 O), Zn at 2.00 Å (5 O), Zn at 2.02 Å (4 O)", "Bader_charge_e": -1.3}, {"atom": "O", "its_metals_(and_how_many_O_each_has)": "Zn at 2.00 Å (4 O), In at 2.11 Å (5 O)", "Bader_charge_e": -1.22}], "hydrogen": [{"nearest_O_Å": 0.965, "next_O_Å": 2.45, "between_those_O_Å": 3.14, "nearest_O's_metals": "Zn at 2.00 Å (4 O), In at 2.11 Å (5 O)", "other_H_Å": 6.247, "Bader_charge_e": 0.57}, {"nearest_O_Å": 0.984, "next_O_Å": 1.77, "between_those_O_Å": 2.71, "nearest_O's_metals": "Zn at 1.96 Å (6 O), Zn at 2.00 Å (5 O), Zn at 2.02 Å (4 O)", "other_H_Å": 6.247, "Bader_charge_e": 0.62}], "from_the_chosen_site_Å": 4.65, "film's_change": {"furthest_move": "Zn by 1.57 Å", "move_over_0.5_Å": "3 Zn, 5 O and 1 Ga", "bonds_broken": "1 In–O, 2 Ga–O and 5 Zn–O", "bonds_made": "1 In–O and 3 Zn–O"}, "atoms_within_3.5_Å_xyz": "O -0.53 0.70 0.21; Ga 0.78 0.46 1.61; In -0.48 0.74 -1.88; O 0.00 -1.35 -1.74; O 1.91 -0.83 0.74; Ga 1.52 -1.72 -0.78; In -2.26 0.19 1.29; O -0.58 -0.17 2.79; H 1.20 -2.13 1.71; O -2.20 -1.96 0.84; O 1.28 2.27 1.71; In -2.52 -1.66 -1.21; H -0.62 3.16 -1.07; O -3.46 0.19 -0.45", "its_own_atoms'_wavenumbers_cm⁻¹": [3759, 3314, 1040, 875, 799, 582, 472, 437, 422, 370, 312, 162], "formation_energy_eV": {"r²SCAN": -1.9, "HSE06": -1.69, "DD-PBE0": -1.78, "HISS": -2.04, "HSE06, relaxed": -1.71}, "to_add_for_a_free_energy_eV": {"against": "0.01 bar of H₂O"}, "lowest_form_of_the_other_sort": {"it_is": "a whole molecule", "its_anions": [{"atom": "O", "its_metals_(and_how_many_O_each_has)": "Ga at 2.24 Å (5 O)", "Bader_charge_e": -1.29}], "hydrogen": [{"nearest_O_Å": 0.995, "next_O_Å": 1.68, "between_those_O_Å": 2.65, "nearest_O's_metals": "Ga at 2.24 Å (5 O)", "other_H_Å": 1.576, "Bader_charge_e": 0.61}, {"nearest_O_Å": 0.995, "next_O_Å": 1.71, "between_those_O_Å": 2.69, "nearest_O's_metals": "Ga at 2.24 Å (5 O)", "other_H_Å": 1.576, "Bader_charge_e": 0.64}], "from_the_chosen_site_Å": 2.76, "film's_change": {"furthest_move": "O by 0.24 Å"}, "its_own_atoms'_wavenumbers_cm⁻¹": [3151, 3107, 1675, 965, 862, 773, 298, 256, 183], "formation_energy_eV": {"r²SCAN": -0.86, "HSE06": -0.53, "DD-PBE0": -0.54, "HISS": -0.55, "HSE06, relaxed": -0.53}, "to_add_for_a_free_energy_eV": {"against": "0.01 bar of H₂O", "100 °C": 0.84}}}], "two_hydroxyls_over_the_whole_molecule_eV": {"r²SCAN": -1.04, "HSE06": -1.16, "DD-PBE0": -1.24, "HISS": -1.5, "HSE06, relaxed": -1.18}, "notes": ["Adding this defect and undoing it lowered the cell by 1.00 eV in r²SCAN, so the search began again from the lower cell, in which the chosen O may have moved, and all values are counted from that.", "At charge 0, a lower form of at least one sort was kept from the search before that. Its film's change may include the difference between the two cells.", "At charge 0, the film doesn't go back once the defect is undone, but in r²SCAN stays 0.29 eV over where it began."], "note_on_the_runs": "A run of rough relaxations has up to four, with the time of all and the steps of the longest.", "run_times": ["rough r²SCAN relaxations of a search, in our DFT code, 137 runs (168 to 171 atoms): 87 to 3,013 s each on 4 vCPUs (AMD EPYC, Intel Xeon).", "relaxations with a learned potential, and not DFT, 3 runs (171 atoms): 3 to 8 s each on one shared H100.", "r²SCAN relaxation and single point, in our DFT code, 7 runs (168 to 171 atoms): 176 to 668 s each on 8 vCPUs (AMD EPYC, Intel Xeon).", "single points in HSE06, DD-PBE0, HISS, with the search for lower states, in our DFT code, 3 runs (168 to 171 atoms): 39 to 61 s each on one H100.", "HSE06 relaxation and single point, in our DFT code, 3 runs (168 to 171 atoms): 24 to 26 s each on one H100.", "r²SCAN force constants by finite differences, in our DFT code, 3 runs (168 to 171 atoms): 156 to 1,364 s each on 8 vCPUs (AMD EPYC, Intel Xeon).", "the molecule H₂O in each method, with its modes, in our DFT code (3 atoms): 163 s on 8 vCPUs (AMD EPYC).", "rough r²SCAN relaxations of a search, in our DFT code (168 atoms): 53 s on 8 vCPUs (AMD EPYC).", "single points in r²SCAN, HSE06, DD-PBE0, HISS, with the search for lower states, in our DFT code (168 atoms): 166 s on one H100.", "single points in HSE06, with the search for lower states, in our DFT code (168 atoms): 44 s on one H100."]}